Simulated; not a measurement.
{"step": "MoO2Cl2* → MoOCl2* + O*", "covered_by": "H*, 20 in the cell, or 14.8 a nm²", "face": "Mo₃Si(110)", "about": "Part of a network of reactions for the thermal atomic layer deposition of Mo3Si on itself. The slab was cut from the crystal at rev-vdW-DF2's lattice (a = 4.891 Å), and is 6.7 Å thick, with its lowest 44% of atoms held and Si outermost. In rev-vdW-DF2 it had the lowest surface energy of 15 endings of 5 low-index faces that aren't polar, each in its smallest cell, at chemical potentials midway between those of the film's equilibria with its two neighbouring solids. In rev-vdW-DF2's tests of this slab with Cl, CO and an adatom, a finer k-mesh than the energies' moved an energy of adsorption by up to 0.008 eV (0.5%), a wider cell (where the site was the same) by 0.005 eV (0.3%), and more held layers by 0.05 eV (3.1%), where the percentages are of those energies' mean size.", "method": "Plane-wave PAW DFT in our DFT code. rev-vdW-DF2 made the structures and vibrations, from starts that learned potentials proposed, and r²SCAN+rVV10, optB88-vdW and RPBE are single points on those structures. optB88-vdW is close kin to rev-vdW-DF2, so their agreement shows little. RPBE has no dispersion, so it binds large fragments too weakly, to the slab and to each other. A star marks what is adsorbed. Energies are electronic, with no zero-point energy unless they say so. PET-MAD ran with D3 dispersion. The slab is Mo48Si24, with its lowest 32 atoms held, in a cell of 1.35 nm² by 22.5 Å, with a dipole correction. Its k-mesh is 2×2 shifted for structures and 3×3 shifted for energies, which are extrapolated from a Gaussian smearing of 0.2 eV. Each energy had a search for lower electronic states. rev-vdW-DF2's also tested for a magnet, and the other methods have spin only where it found one. In a bond or a structure the slab's atoms are marked (s) and the layer's (l), and z is from the slab's highest atom under the layer alone. Atoms count as bonded within 1.22 times the sum of their covalent radii plus 0.1 Å, and hollows of different stacking aren't told apart. Wavenumbers are with the slab held still, so by the reduced mass the stretch of a bond to one of its atoms is too low, by up to about half where that atom is much the lighter. The layer is held still too, so the stretch of a heavy atom's bond to one of its light atoms can be several times too low. The layer's copies are spectators, and whatever the equation names is added to them. Every structure has that same count, which stay whole on the slab but are arranged anew, and its energy is taken against the layer alone, as its own search arranged it, which needn't be the lowest way. What is added can squeeze the spectators into the rest of a small cell, which can cost more than on a wide face at this coverage. Only a metal atom that is added, bare or in a complex, may bond to spectators, and not if one of its ligands is their like. Any other bond to one counts as another species, and so as another step. Whether such a layer would form, or last at a process's temperature, isn't tested here. Each reactant and product is at its lowest found, in a cell of its own with the whole layer. But MoO2Cl2* was sought by landing the free molecule, so a lower form may lie behind a barrier. A path may pass through such a form, and the values still count from the given one.", "the_layer_alone_in_rev-vdW-DF2": {"copies_by_their_bonds": {"H to 1 Mo": 8, "H to 3 Mo": 7, "H to 1 Si": 4, "H to 1 Mo and 1 Si": 1}}, "search": "The learned potential PET-MAD began 18 scans and 40 guesses with the bonds half made, tried tops in 64 further arrangements of the spectators, and refined the lowest. DFT tried 4 of its lowest paths, and a lower one may exist. Moves between sites, of the spectators too, are taken to be faster than the step.", "known_errors": ["Against 15 barriers of small molecules on Ru, Rh, Ir and NiAl, derived from measurements (three are those of functionals that match molecular beams, one of them RPBE), the mean absolute error was 0.41 eV (46% of the mean size) in rev-vdW-DF2, 0.50 (55%) in r²SCAN+rVV10, 0.35 (39%) in optB88-vdW and 0.16 (18%) in RPBE. On average rev-vdW-DF2 put the 7 from the gas 0.56 eV (77%) too low, the 5 splittings on the surface 0.29 eV (31%) too low and the 3 recombinations 0.28 eV (22%) too high. In rev-vdW-DF2, 29 differences between them of over 0.2 eV (0.87 on average) were 58% off, and 86% had the right sign. So rev-vdW-DF2 missed our pass mark (0.2 eV and 25%, with differences under 50% off and 85% right in sign). RPBE met it. Trends between faces are barely tested. No measured case had a halogen, a precursor or a large ligand, or was on Mo or a silicide.", "In all 26 whole reactions that were checked against tabulated enthalpies (of metal halides, carbonyls and RuO₄), all four methods put the way from the gaseous precursor to the film too far uphill, by a mean 1.6 to 1.9 eV a molecule (47% to 57% of the mean size). Their spread doesn't show this error, and how it's shared among the steps is unknown.", "That check is of clean faces. Among spectators only two values were checked, water's binding among O on Ru and CO's barrier to burning among O on Rh (with 0.44 of a layer, against the measured 0.5), and the mean absolute error was 0.18 eV (20% of the mean size) in rev-vdW-DF2, 0.33 (37%) in r²SCAN+rVV10, 0.18 (21%) in optB88-vdW and 0.27 (30%) in RPBE. These are too few for a pass.", "A lower arrangement may exist. A fragment that is no step's reactant has seldom had such a start.", "Of 161 random states and tops on covered faces, a search twice as long from another seed found one lower by over 0.1 eV for 29 (18%), by 1.12 eV at most, and only a higher one for 25. It found one for 1 of the 2 that had none.", "In 14 random cases with no spin in the narrower cells, VASP's r²SCAN+rVV10 gave the saddles' heights over their two ends within 0.008 eV of this program's on average (1.0% of their mean size), and 0.04 eV at worst."], "outcome": "The top is a saddle that was converged on DFT's forces, with a negative curvature along its mode. DFT relaxations from its two sides gave the structures before and after it. Those could stop at 0.05 eV/Å, so either may be a shelf and no true minimum.", "top_above_the_reactants_eV": {"covered": {"rev-vdW-DF2": 0.95, "r²SCAN+rVV10": 0.99, "optB88-vdW": 0.93, "RPBE": 0.87, "range": "0.12 eV, 13% of their mean size (0.06 eV without RPBE)"}, "clean": {"rev-vdW-DF2": 0.72, "r²SCAN+rVV10": 0.72, "optB88-vdW": 0.7, "RPBE": 0.55}}, "top_above_the_free_molecule_eV": {"covered": {"rev-vdW-DF2": -1.42, "r²SCAN+rVV10": -1.96, "optB88-vdW": -1.3, "RPBE": 0.4, "range": "2.36 eV, 186% of their mean size (0.66 eV without RPBE)", "signs": "differ, but only by RPBE's"}, "clean": {"rev-vdW-DF2": -2.25, "r²SCAN+rVV10": -2.47, "optB88-vdW": -2.26, "RPBE": -0.42}}, "rise_of_the_top_from_the_clean_face_eV": {"rev-vdW-DF2": 0.83, "r²SCAN+rVV10": 0.51, "optB88-vdW": 0.95, "RPBE": 0.82, "range": "0.44 eV, 57% of their mean size (0.44 eV without RPBE)", "signs": "agree"}, "entrance": "PET-MAD pressed the molecule through the layer onto the slab and lifted it off in several ways, and DFT relaxed only the highest point of the lowest one or two, with the height of its centre held and springs that keep its bonds from stretching far, which can raise it. A point whose layer then moved by over 0.8 Å is passed over, so the easiest way in may be lower. It lay 2.9 Å from the slab, and at -0.39 eV against the free molecule in rev-vdW-DF2. So no clear barrier over the gas was seen, but the potential may hide one further in. The layer moved by up to 0.5 Å in that relaxation, so a point further in may lie higher.", "rates": {"about": "By transition-state theory, at kT/h over the highest in free energy of the top and the two sides, with no tunnelling, diffusion or count of equivalent paths. Where two fragments meet, a constant is per site, and is to be multiplied by both coverages. The adsorbate's atoms vibrate harmonically on a rigid slab, with imaginary modes and those under 50 cm⁻¹ raised to that, which understates the entropy of what is loosely bound. They leave out the layer's own vibrations and the entropy of its arrangements. The products apart have no energy here, so no rise to them is counted.", "°C": [200, 300, 400], "forward": {"rev-vdW-DF2_zero_point_change_to_the_top_eV": -0.03, "rev-vdW-DF2_prefactor_over_the_top_at_300_°C_per_s": "1.2e+13", "log10_rate_constant_per_s": {"rev-vdW-DF2": [3.2, 5.0, 6.2], "r²SCAN+rVV10": [2.8, 4.7, 5.9], "optB88-vdW": [3.4, 5.1, 6.3], "RPBE": [4.1, 5.7, 6.8], "range": [1.3, 1.0, 0.9], "range_without_RPBE": [0.6, 0.4, 0.4]}}, "from_the_gas": {"about": "Of an ideal gas that is trapped at every collision, and then either leaves or takes this step, on 15 sites a nm². It assumes a free way to where the path begins, which may be a ready hole in the layer, so the real chance may be orders of magnitude lower.", "collisions_per_site_and_s_at_10_Pa": [5700.0, 5200.0, 4800.0], "log10_chance_per_collision_if_the_way_in_is_free": {"rev-vdW-DF2": [0.0, 0.0, 0.0], "r²SCAN+rVV10": [0.0, 0.0, 0.0], "optB88-vdW": [0.0, 0.0, 0.0], "RPBE": [-10.2, -9.3, -8.6], "range": [10.2, 9.3, 8.6], "range_without_RPBE": [0.0, 0.0, 0.0]}}}, "in_rev-vdW-DF2": {"apart": {"MoO2Cl2*": "Mo to 3 Mo and 1 Si; Cl to 1 Mo; O to 1 Mo and 1 Si (×2)"}, "along_the_path": {"before": {"eV_against_the_top_on_the_structures_mesh": -0.98, "parting_Mo1–O5_Å": 2.08, "bonded": "Mo to 3 Mo and 1 Si; Cl to 1 Mo; O to 1 Mo and 1 Si (×2)"}, "top": {"eV_against_the_top_on_the_structures_mesh": 0.0, "parting_Mo1–O5_Å": 2.68, "bonded": "Mo to 3 Mo and 3 Si; O to 1 Mo and 1 Si; O to 2 Mo and 1 Si"}, "after": {"eV_against_the_top_on_the_structures_mesh": -0.1, "parting_Mo1–O5_Å": 3.06, "bonded": "Mo to 3 Mo and 3 Si; O to 1 Mo and 1 Si; O to 2 Mo and 1 Si"}}, "at_the_top": {"bonds_to_the_slab_Å": {"Mo1–Si(s)": [2.44, 3.08, 3.17], "Mo1–Mo(s)": [2.71, 2.84, 2.96], "O4–Si(s)": [1.68], "O4–Mo(s)": [2.22], "O5–Si(s)": [1.67], "O5–Mo(s)": [2.14, 2.51]}, "own_bonds_Å": {"Mo1–Cl2": 2.32, "Mo1–Cl3": 2.42, "Mo1–O4": 2.03}, "bader_charge_e": -2.61, "bader_charges_e": {"Mo1": 1.09, "Cl2": -0.5, "Cl3": -0.52, "O4": -1.33, "O5": -1.34}, "work_function_eV": {"the_layer_alone": 5.22, "with_it": 5.35}, "wavenumbers_cm-1": "186i 61 74 82 100 130 152 198 281 327 347 398 475 618 646", "to_the_nearest_spectators_Å": ["O5–H(l) 2.54", "O4–H(l) 2.62", "O5–H(l) 2.78"], "structure_Å": "Mo1 0.00 0.00 0.82; Cl2 1.74 -0.55 2.25; Cl3 -0.80 1.98 1.97; O4 -1.97 -0.49 0.88; O5 -0.17 -2.67 0.70; Mo(s) -0.85 1.01 -1.83; Mo(s) 1.14 -0.41 -1.74; Mo(s) -1.28 -1.70 -0.86; Si(s) 1.20 1.85 -0.22; Si(s) -2.97 0.22 -0.28; Si(s) 1.17 -2.61 -0.30; Mo(s) -0.54 -4.72 -0.71; H(l) 2.22 -3.56 0.71; H(l) -4.24 0.81 0.72; H(l) -0.15 -5.45 0.84"}}, "doubts": ["Some of these results are doubtful; see the notes after them."], "notes_on_the_results": {"doubts": ["In rev-vdW-DF2 4 of 6 starts of MoO2Cl2* didn't stay as they were. The lowest of those bonded to a spectator, or changed or pushed off one, 0.68 eV below the given state, which may be short-lived.", "On PET-MAD 12 of 112 starts of MoO2Cl2* on the clean face broke up, so it may split as it lands. Its state is only the lowest that stayed whole."]}, "run_times": ["a search for a fragment's layers with the learned potential PET-MAD (104 atoms): 1,509 s on 16 vCPUs (AMD EPYC).", "anneals by molecular dynamics, and relaxations with a learned potential, and not DFT (92 atoms): 93 s on one shared H100.", "relaxations with a learned potential, and not DFT (92 atoms): 1 s on one shared H100.", "rev-vdW-DF2 relaxation of a slab in our DFT code, 5 runs (92 atoms): 96 to 196 s each on 16 vCPUs (AMD EPYC, Intel Xeon).", "rev-vdW-DF2 single point on a slab in our DFT code, with a search for lower electronic states, 3 runs (92 to 97 atoms): 21 to 564 s each on 16 vCPUs (AMD EPYC).", "a search for a fragment's poses with the learned potential PET-MAD (77 atoms): 791 s on 16 vCPUs (AMD EPYC).", "a search for a step's saddles with the learned potential PET-MAD, 2 runs (77 to 97 atoms): 1,021 to 1,479 s each on 16 vCPUs (AMD EPYC, Intel Xeon).", "a search for a fragment's poses among spectators with the learned potential PET-MAD (97 atoms): 874 s on 16 vCPUs (Intel Xeon).", "rev-vdW-DF2 search for a saddle and its ends in our DFT code, with the learned potential PET-MAD choosing the steps (97 atoms): 2,190 s on 16 vCPUs (Intel Xeon).", "r²SCAN+rVV10 single point on a slab in our DFT code, with a search for lower electronic states, 2 runs (92 to 97 atoms): 191 to 250 s each on 16 vCPUs (AMD EPYC, Intel Xeon).", "optB88-vdW single point on a slab in our DFT code, with a search for lower electronic states, 2 runs (92 to 97 atoms): 77 to 182 s each on 16 vCPUs (AMD EPYC, Intel Xeon).", "RPBE single point on a slab in our DFT code, with a search for lower electronic states, 2 runs (92 to 97 atoms): 54 to 57 s each on 16 vCPUs (AMD EPYC, Intel Xeon).", "rev-vdW-DF2 force constants of an adsorbate by finite differences in our DFT code (97 atoms): 710 s on 16 vCPUs (AMD EPYC)."]}